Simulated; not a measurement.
{"formula": "C16H30N2O4", "space_group": "C2", "property": "spin–orbit splittings at the band edges", "method": {"name": "r²SCAN with spin–orbit coupling", "program": "dft", "known_error": "In our tests on 11 semiconductors with no atom heavier than tellurium, r²SCAN's split-off energies were typically 5% under the measured ones (in Carrier and Wei, arXiv:cond-mat/0403409), while its gaps are usually too narrow, and its spin splittings have had only one test against measurement (Sakano et al., arXiv:1205.3005)."}, "notes": ["The bands, and so the gap, were made self-consistent with spin–orbit coupling, with no atom moved.", "Coordinates of k are in the reciprocal axes of the conventional cell.", "The remaining notes are on the crystal's structure and ground state.", "In a crystal of molecules, the gap in r²SCAN+rVV10 was typically 35 to 45% narrower than by G₀W₀ in our tests."], "structure": {"cell": {"a": 18.731, "b": 9.021, "c": 5.153, "beta": 102.68}, "sites": [["C", "4c", 0.0289, 0, 0.4154], ["C", "4c", 0.0287, 0.2796, 0.4162], ["C", "4c", 0.0757, 0.1405, 0.4676], ["C", "4c", 0.1035, 0.8044, 0.2798], ["C", "4c", 0.1187, 0.5193, 0.9931], ["C", "4c", 0.1777, 0.5908, 0.2071], ["C", "4c", 0.2166, 0.4744, 0.4006], ["C", "4c", 0.2327, 0.6775, 0.0904], ["H", "4c", 0.0008, 0.9961, 0.2059], ["H", "4c", 0.001, 0.2839, 0.2055], ["H", "4c", 0.0624, 0.3792, 0.4572], ["H", "4c", 0.0756, 0.4736, 0.0811], ["H", "4c", 0.0874, 0.83, 0.658], ["H", "4c", 0.0946, 0.5974, 0.8375], ["H", "4c", 0.1063, 0.1385, 0.6752], ["H", "4c", 0.1158, 0.1378, 0.3419], ["H", "4c", 0.1431, 0.4284, 0.9022], ["H", "4c", 0.1772, 0.4151, 0.4895], ["H", "4c", 0.2055, 0.756, 0.941], ["H", "4c", 0.2297, 0.2368, 0.7523], ["H", "4c", 0.2354, 0.1001, 0.0017], ["H", "4c", 0.2443, 0.3947, 0.2977], ["H", "4c", 0.2427, 0.0257, 0.4406], ["O", "4c", 0.095, 0.8491, 0.0502], ["O", "4c", 0.1442, 0.6855, 0.38], ["N", "4c", 0.0736, 0.8673, 0.4678]], "relaxed_in": "r²SCAN+rVV10", "starting_structure": "a measured one from the Crystallography Open Database"}, "values": {"r²SCAN_gap_without_the_coupling_eV": 5.68, "r²SCAN_gap_with_the_coupling_eV": 5.68, "valence_top_at": "near k = (0.92, 0, 0.04)", "conduction_bottom_at": "Γ", "valence_spin_splitting_meV": 1, "valence_spin_splitting_coefficient_α_eV_Å": "under 0.05", "conduction_spin_splitting_meV": 0, "conduction_spin_splitting_coefficient_α_eV_Å": "under 0.05"}, "ground_state": {"method": "r²SCAN+rVV10", "program": "dft", "energy_above_hull_meV_per_atom": 88, "magnetic_order": "none"}, "notes_on_the_results": {"notes": ["Without the coupling, neither edge is a threefold level that lies clear of the other bands, so no split-off energy is given.", "Spins at the valence edge: the band's two branches lie within 1 meV of each other. Near the zone-boundary point k = (1, 0, 0) they have no splitting that is linear in k, or one with a coefficient under 0.05 eV Å. The fit gives about 0.010, which is too small to be resolved here.", "Spins at the conduction edge: the band's two branches lie within 1 meV of each other. Near Γ they have no splitting that is linear in k, or one with a coefficient under 0.05 eV Å."]}, "run_times": {"this_property": ["r²SCAN single point, 2 runs (52 atoms): 8 s (24 k-points) and 15 s (105 k-points) on 16 vCPUs (AMD EPYC).", "r²SCAN single point with band energies, 2 runs (52 atoms, 24 k-points): 13 s (bands at 21 k-points) and 26 s (bands at 77 k-points) on 16 vCPUs (AMD EPYC).", "r²SCAN+SOC single point with band energies (52 atoms, 24 k-points, with a search for the band edges over many further k-points): 1.7 min on 16 vCPUs (AMD EPYC).", "Together these used 44 vCPU-minutes."]}}